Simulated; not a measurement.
{"formula": "CuC3N3H4Br", "space_group": "P-1", "property": "electric field gradients and quadrupole couplings", "method": {"name": "r²SCAN+rVV10", "program": "dft", "known_error": "In our tests on 74 crystals, 83 quadrupole couplings of various elements lay typically 10% from the measured ones, and within 25% four times in five, though small ones can be far off."}, "notes": ["The gradients are for atoms at rest. Vzz is the tensor's principal value of largest size. A coupling is the size of eQVzz/h, for the isotope's tabulated quadrupole moment Q (Stone, IAEA, INDC(NDS)-0833, 2021). A site's number counts its element's sites in the structure's order.", "Our tests had no ²H, and no ¹⁴N in a molecule. Where water or a CH₃, NH₃ or NH₄ group turns, a measured coupling is an average, and can be far smaller.", "The remaining notes are on the crystal's structure and ground state.", "r²SCAN binds monovalent Cu in halides too weakly against divalent Cu and the metal, by 0.3 to 0.5 eV for each Cu atom in our tests against measurement. So it makes the real CuCl, CuBr and CuI unstable, and halides with less Cu too stable.", "r²SCAN+rVV10 puts Cu's and Ag's filled d levels too high, so such a compound's gap is typically 0.6 to 1.1 eV too narrow, and can close."], "caution": "Some of these results are doubtful; see the notes after them.", "values": {"sites": {"Cu": {"Vzz_1e21_V_per_m2": 6.7, "asymmetry": 0.88, "Vzz_axis": "at 88° to its shortest bond (to N)", "isotope": "63Cu", "quadrupole_coupling_size_MHz": 35.7, "highest_NQR_line_MHz": 20.0}, "C1": {"Vzz_1e21_V_per_m2": -2.38, "asymmetry": 0.03}, "C2": {"Vzz_1e21_V_per_m2": -2.3, "asymmetry": 0.06}, "C3": {"Vzz_1e21_V_per_m2": 3.82, "asymmetry": 0.44}, "N1": {"Vzz_1e21_V_per_m2": 6.62, "asymmetry": 0.97, "isotope": "14N", "quadrupole_coupling_size_MHz": 3.27, "highest_NQR_line_MHz": 3.24}, "N2": {"Vzz_1e21_V_per_m2": -6.67, "asymmetry": 0.98, "isotope": "14N", "quadrupole_coupling_size_MHz": 3.3, "highest_NQR_line_MHz": 3.28}, "N3": {"Vzz_1e21_V_per_m2": -4.73, "asymmetry": 0.08, "isotope": "14N", "quadrupole_coupling_size_MHz": 2.34, "highest_NQR_line_MHz": 1.8}, "H1": {"Vzz_1e21_V_per_m2": 2.86, "asymmetry": 0.1, "isotope": "2H", "quadrupole_coupling_size_MHz": 0.198, "highest_NQR_line_MHz": 0.153}, "H2": {"Vzz_1e21_V_per_m2": 2.61, "asymmetry": 0.09, "isotope": "2H", "quadrupole_coupling_size_MHz": 0.18, "highest_NQR_line_MHz": 0.139}, "H3": {"Vzz_1e21_V_per_m2": 2.77, "asymmetry": 0.09, "isotope": "2H", "quadrupole_coupling_size_MHz": 0.192, "highest_NQR_line_MHz": 0.148}, "H4": {"Vzz_1e21_V_per_m2": 2.61, "asymmetry": 0.1, "isotope": "2H", "quadrupole_coupling_size_MHz": 0.18, "highest_NQR_line_MHz": 0.14}, "Br": {"Vzz_1e21_V_per_m2": -11.6, "asymmetry": 0.48, "isotope": "79Br", "quadrupole_coupling_size_MHz": 86.9, "highest_NQR_line_MHz": 45.1}}}, "structure": {"cell": {"a": 6.063, "b": 6.665, "c": 7.411, "alpha": 83.05, "beta": 71.29, "gamma": 86.72}, "sites": [["Cu", "2i", 0.0165, 0.2598, 0.4766], ["C", "2i", 0.2836, 0.8064, 0.7632], ["C", "2i", 0.3447, 0.1275, 0.6948], ["C", "2i", 0.4446, 0.0528, 0.0899], ["N", "2i", 0.1667, 0.8753, 0.6461], ["N", "2i", 0.2047, 0.0816, 0.6033], ["N", "2i", 0.3982, 0.9595, 0.7964], ["H", "2i", 0.291, 0.6523, 0.8252], ["H", "2i", 0.282, 0.9807, 0.1777], ["H", "2i", 0.4135, 0.2749, 0.6895], ["H", "2i", 0.4101, 0.2125, 0.0547], ["Br", "2i", 0.2244, 0.5438, 0.2511]], "relaxed_in": "r²SCAN+rVV10", "starting_structure": "a measured one from the Crystallography Open Database"}, "ground_state": {"method": "r²SCAN+rVV10", "program": "dft", "energy_above_hull_meV_per_atom": 232, "magnetic_order": "none"}, "notes_on_the_results": {"notes": ["By Löwdin's projections, Cu's d orbitals hold 9.80 electrons, and dxy + dx²−y² − (dxz + dyz)/2 − dz² is 0.00, with z along the axis of Vzz. These counts move charge from anions to cations, so they compare only between sites with like neighbours, and to about 0.03 electron. A positive imbalance makes Vzz more positive, but uneven p orbitals, which aren't counted, often outweigh it.", "Where the asymmetry is near 1, Vzz's sign and axis say little."]}, "run_times": {"this_property": ["r²SCAN+rVV10 single point with electric field gradients (24 atoms, 144 k-points): 15 s on 16 vCPUs (AMD EPYC).", "r²SCAN+rVV10 single point (24 atoms, 144 k-points): 19 s on 16 vCPUs (AMD EPYC).", "Together these used 9.1 vCPU-minutes."]}}